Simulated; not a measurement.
{"formula": "NiF2", "space_group": "P4_2/mnm", "property": "the elastic constants, and the bulk, shear and Young's moduli", "method": {"name": "small strains, starting from the crystal as relaxed in r²SCAN", "program": "VASP 6.6.1", "run_in": "r²SCAN", "as_run": ["VASP strained the relaxed crystal, in r²SCAN."], "in_general": "The cell is strained slightly along each independent direction, its atoms are relaxed, and the elastic constants are read from the stresses, in the ground state's own method and magnetic order. The moduli are Hill's means for a dense polycrystal at 0 K. They say how a perfect crystal gives at first, and nothing of when it yields or breaks. Our DFT code, VASP or ABINIT gives the forces and stresses, and our own scripts fit the constants to them. Outside our DFT code they also relax the atoms, and they correct VASP's stress for its cutoff."}, "notes": ["VASP strained the relaxed crystal, in r²SCAN."], "caution": "Some of these results are doubtful; see the notes after them.", "values": {"bulk_modulus_in_GPa": 129, "shear_modulus_in_GPa": 46, "Young's_modulus_in_GPa": 122}, "structure": {"cell": {"a": 4.653, "c": 3.064}, "sites": [["Ni", "2a", 0, 0, 0], ["F", "4f", 0.3029, 0.3029, 0]], "relaxed_in": "r²SCAN", "starting_structure": "a measured one from the Crystallography Open Database"}, "notes_on_the_results": {"notes": ["Elastic constants in GPa (atoms relaxed under strains of about 1%, x along a and y in the plane of a and b): C₁₁ = 153, C₁₂ = 120, C₁₃ = 98.3, C₃₃ = 230, C₄₄ = 44.3, C₆₆ = 106.", "A polycrystal, by Hill's mean: bulk modulus 129 GPa, shear modulus 45.6 GPa, Young's modulus 122 GPa, Poisson's ratio 0.34. The crystal is so anisotropic that the mean is only a rough guide, since Reuss's and Voigt's bounds put the shear modulus between 37.7 and 53.6 GPa."]}, "run_times": {"this_calculation": ["The learned potential PET-OMat, finite-difference Hessian to precondition DFT's relaxation, 5 runs (6 atoms): 7 to 8 s each on 4 vCPUs (Intel Xeon), summing to 38 s.", "VASP, r²SCAN relaxation in a fixed cell for the elastic constants, 5 runs (6 atoms, 300 k-points, spin-polarised): from 80 s (2 steps) to 5.3 min (3 steps) on 16 vCPUs, summing to 16 min.", "Together these used 4.2 vCPU-hours."]}}